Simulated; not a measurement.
{"fragment": "CH3NCCH", "formula": "C3H4N", "face": "θ-CuAl₂(101)", "about": "Part of a network of reactions for the thermal atomic layer deposition of CuAl2 on itself. The slab was cut from the crystal at rev-vdW-DF2's lattice (a = 6.044, c = 4.870 Å), and is 6.3 Å thick, with its lowest 42% of atoms held and Al and Cu outermost. In rev-vdW-DF2 its surface energy is 20% above that of the lowest face that was tried, (001), at chemical potentials midway between those of the film's equilibria with its two neighbouring solids. In rev-vdW-DF2's tests of this slab with Cl, CO and an adatom, a finer k-mesh than the energies' moved an energy of adsorption by up to 0.03 eV (2.5%), a wider cell (where the site was the same) by 0.01 eV (1.1%), and more held layers by 0.11 eV (10.4%), where the percentages are of those energies' mean size. By rev-vdW-DF2's static energies this ending would take up more Al even at the film's Al-poor limit, so a lone fragment here binds to a face that would probably be partly covered. The film is taken to be this form of the crystal, though it may grow in another, or be amorphous.", "method": "Plane-wave PAW DFT. rev-vdW-DF2 made the structures and vibrations, from starts that learned potentials proposed, and r²SCAN+rVV10, optB88-vdW and RPBE are single points on those structures. optB88-vdW is close kin to rev-vdW-DF2, so their agreement shows little, and RPBE has no dispersion, so it binds large fragments too weakly. A star marks what is adsorbed. Each fragment is alone in its cell on a clean face, where a film that grows is crowded and rough. Energies are electronic, with no zero-point energy unless they say so. The slab is Al48Cu24, with its lowest 30 atoms held, in a cell of 1.41 nm² by 22.5 Å, with a dipole correction. Its k-mesh is 2×2 shifted for structures and 3×3 shifted for energies, which are extrapolated from a Gaussian smearing of 0.2 eV. Each energy had a search for lower electronic states. rev-vdW-DF2's also tested for a magnet, and the other methods have spin only where it found one. Free molecules and solids were relaxed in rev-vdW-DF2 too, in cells and meshes of their own, and each method has one cutoff for them and the slab. Atoms count as bonded within 1.22 times the sum of their covalent radii plus 0.1 Å, and hollows of different stacking aren't told apart. Wavenumbers are with the slab held still, so by the reduced mass the stretch of a bond to one of its atoms is too low, by up to about half where that atom is much the lighter.", "search": "The learned potential PET-MAD relaxed 112 starts, which were made by docking it at random sites. It then tried 64 changes to the lowest. Another learned potential relaxed 144 more starts. DFT relaxed 5 of the proposed structures.", "known_errors": ["Against 9 binding energies of H, O and small molecules on Ru, Rh and Ir, derived from measurements, the mean absolute error was 0.33 eV (29% of the mean size) in rev-vdW-DF2, 0.49 (43%) in r²SCAN+rVV10, 0.33 (29%) in optB88-vdW and 0.29 (25%) in RPBE. In rev-vdW-DF2, all of them were too strong. RPBE's error is mostly that of NH₃ and two alkanes, which it binds too weakly or not at all. In rev-vdW-DF2, 7 differences between them of over 0.2 eV (0.61 on average) were 25% off, and 100% had the right sign. So rev-vdW-DF2 missed our pass mark (0.2 eV and 25%, with differences under 50% off and 85% right in sign). Trends between faces are barely tested. No measured case had a halogen, a precursor or a large ligand, or was on Mo or a compound.", "A random 75 early fragments were searched again, about three times as hard and from another seed. In rev-vdW-DF2 that found a state over 0.1 eV lower (3% of a mean formation energy) in 6 of them, by at most 0.8 eV. The larger ones among them had had about 50 to 65 starts on PET-MAD, where later ones have 112."], "formation_energy_eV": {"reaction": "3 CH4(g) + NH3(g) → CH3NCCH* + 5.5 H2(g)", "rev-vdW-DF2": 3.74, "r²SCAN+rVV10": 4.06, "optB88-vdW": 3.67, "RPBE": 5.18, "range": "1.51 eV, 36% of their mean size (0.39 eV without RPBE)", "signs": "agree"}, "in_rev-vdW-DF2": {"bonded": "C to 2 Al and 1 Cu; C to 2 Al; N to 1 Al and 1 Cu", "bonds_to_the_slab_Å": {"C1–Al(s)": [2.12, 2.21], "C1–Cu(s)": [2.17], "C3–Al(s)": [2.1, 2.18], "N4–Al(s)": [1.97], "N4–Cu(s)": [2.17]}, "own_bonds_Å": {"C1–H2": 1.1, "C1–C3": 1.43, "C3–N4": 1.41, "N4–C5": 1.47, "C5–H6": 1.1, "C5–H7": 1.1, "C5–H8": 1.1}, "bader_charge_e": -2.35, "bader_charges_e": {"C1": -0.92, "H2": 0.04, "C3": -0.51, "N4": -1.31, "C5": 0.31, "H6": 0.02, "H7": 0.02, "H8": 0.01}, "work_function_eV": {"clean": 4.6, "with_it": 4.19}, "d_band_centre_of_the_bonded_atoms_when_clean_eV": -3.3, "largest_move_of_a_slab_atom_Å": 0.48, "wavenumbers_cm-1": "119 176 241 245 276 310 329 441 500 668 814 843 1060 1084 1110 1147 1224 1390 1432 1440 2901 2968 2979 3018", "poses_and_their_eV_above_it_on_the_structures_mesh": [["C to 2 Al and 1 Cu; C to 2 Al; N to 1 Al and 1 Cu", 0.0], ["C to 1 Al and 1 Cu (×2); N to 1 Al", 0.05], ["C to 1 Al and 1 Cu (×2); N to 1 Al", 0.14], ["C to 1 Al and 1 Cu; C to 1 Al; N to 1 Al", 0.26]], "structure_Å": "C1 0.00 0.00 0.72; H2 -0.08 0.07 1.82; C3 1.24 0.39 0.13; N4 2.38 0.79 0.85; C5 2.35 0.71 2.31; H6 2.16 -0.33 2.63; H7 3.33 1.02 2.70; H8 1.58 1.36 2.74; Al(s) -0.27 1.84 -0.48; Cu(s) -1.94 -0.02 -0.27; Al(s) -0.40 -1.95 -0.01; Al(s) 1.86 0.04 -1.84; Cu(s) 4.01 -0.13 -0.26; Al(s) 2.84 2.47 -0.08"}, "run_times": ["a search for a fragment's poses with the learned potential PET-MAD (80 atoms): 472 s on 16 vCPUs (AMD EPYC).", "relaxations with a learned potential, and not DFT (80 atoms): 26 s on one shared H100.", "rev-vdW-DF2 relaxation of a slab, 6 runs (72 to 80 atoms): 53 to 166 s each on 16 vCPUs (AMD EPYC, Intel Xeon).", "rev-vdW-DF2 single point on a slab, with a search for lower electronic states, 4 runs (72 to 80 atoms): 18 to 278 s each on 16 vCPUs (AMD EPYC, Intel Xeon).", "r²SCAN+rVV10 single point on a slab, with a search for lower electronic states, 2 runs (72 to 80 atoms): 94 to 152 s each on 16 vCPUs (AMD EPYC, Intel Xeon).", "optB88-vdW single point on a slab, with a search for lower electronic states, 2 runs (72 to 80 atoms): 28 to 38 s each on 16 vCPUs (AMD EPYC).", "RPBE single point on a slab, with a search for lower electronic states, 2 runs (72 to 80 atoms): 21 to 59 s each on 16 vCPUs (AMD EPYC, Intel Xeon).", "rev-vdW-DF2 force constants of an adsorbate by finite differences in the DFT code, 2 runs (80 atoms): 442 to 553 s each on 16 vCPUs (AMD EPYC, Intel Xeon)."]}